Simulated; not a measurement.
{"kind": "the pinning of a ferroelectric domain wall by a point defect", "material": "AlN", "phase": "wurtzite (P6₃mc), whose non-polar parent has flat hexagonal layers. That phase is assumed, and needn't be the stable one, nor switch in practice", "condition": "on its own relaxed lattice", "wall": "180° wall on (11-20), the armchair inversion boundary", "defect": "Mg in place of Al paired with O in place of N, neutral", "site": "at (0.333, 0.667, 0) and (−0.333, 0.333, 0) of the non-polar parent's cell", "method": "Plane-wave PAW DFT at 0 K, with no applied field and no zero-point energy, in our DFT code, whose builds are named with the runs below. The main method is r²SCAN+rVV10, on whose forces the structures were relaxed. The periodic cell has 240 sites and two walls, and is 23 Å long. Its vectors are held at the clean cell's, midway through a step. The defect repeats every 9.9 Å along the wall, one to 107 Å², and every energy is for that area. One wall was put at 6 places, 1.6 Å apart. At each, the defect began on its own site, wherever the switching had carried that, and its diffusion wasn't searched. Deep in a domain the defect lies 7.8 Å or more from either wall. Each time DFT relaxed it, the learned potential PET-MAD then relaxed 11 shaken copies, and DFT tried the lowest other forms that it found, and those from the wall's other places, if any. A wall's stated distance leaves out any slide or lean of under a fifth of a step. At its lowest place, the host's moves and any empty site count from a clean cell whose wall lies only about there, which can shift them by 0.1 Å or more. A climbing elastic band joins each place to the next. It began on the clean wall's path, and on another too where PET-MAD found a lower one from other orders of the moving rows. The wall was held flat, so that all the rows of atoms in one plane reverse together, and PET-MAD proposed the band's steps. A wall that moves row by row meets lower barriers. The values in r²SCAN, PBEsol, LDA and HSE06 are single points on the main method's structures, stretched to each one's own lattice, which tend to agree better than separate relaxations would. Our DFT code's energies are on a shifted 2×2×1 k-mesh, at a cutoff of 540 eV (510 in HSE06). Its search for lower electronic states was on for each of those points, which were closed shells, without spin.", "numerical_checks": "For 55 cases in AlN, GaN and ZnO, a cell of 1.5 or 2 times the area, with longer columns, changed 54 bindings by 0.012 eV on average (7% of their mean size, and 0.15 eV at most, though some under 0.04 eV rose by half or more), and one by 0.22 eV, or 46% (GaN's N vacancy with a charge of +3, which took another form in the wider cell). But the barrier through the defect, less the clean wall's, fell in 46 of the 47 that have one, on average by about 100% of its mean size, and in nine enough to change its sign. For three defects in PbTiO₃, at 2.25 times the area, those two changes were 27% and 87%. For six at HfO₂'s Pbca wall, at twice the area, they were 7% and 104%, and for a charged vacancy the second changed sign. At another of HfO₂'s (010) walls three bindings fell by 8 to 38%, most for a charged vacancy that had held the wall partway through a step. So barriers, and such bindings, hold only for the cell that is named. Other walls of fluorites, and the niobates, hadn't been compared so. In 16 cases VASP's bindings on the same structures differed by 4% on average. Three times as many shaken copies changed none of 15 defects in AlN, HfO₂ and PbTiO₃ by over 1 meV, but shakes can miss a lower form altogether. Only fluorites can have had such starts, and the method says if they did. ", "series": ["The 180° wall on (11-20), the armchair inversion boundary, in AlN, on its own relaxed lattice, with a defect at (0.333, 0.667, 0) and (−0.333, 0.333, 0) of the non-polar parent's cell, in a supercell of 240 sites, changing the defect"], "lab_check": "No measured barrier or binding energy was found, nor any directly measured wall energy, so those are unchecked. The main method met five of six marks on walls' structure and gap, which were set beforehand. At GaN's (10-10) wall one domain's Ga layers lie 7.5 pm along c from the other's N layers, against a measured 8 ± 1 (7% less), and the wall expands by 4.7 pm, against 0 ± 4, which is the miss (1.7% of the planes' spacing; Labat et al., doi:10.1021/acsnano.5b03857). That plane is lower than (11-20), as is seen. The gap there is unchanged within 0.4%, where luminescence suggests a fall of 0.55% (arXiv:1607.04036). That met its mark only barely, so small changes of a gap shouldn't be trusted. In GaN with 31% Sc, the steps between facing columns are 2% larger for the metals, and 15% smaller for N, than those imaged in a film that its authors modelled at that share (arXiv:2312.08645).", "frame": "The wall lies in the xy plane, with the domain A above it and B below, and a step moves it upwards, so that B grows. From the non-polar parent, A's cations are shifted against its anions towards +x, and B's towards −x, and at a 90° wall both towards +z as well. A row is a line of atoms along x.", "meanings": "The binding energy is how far the lowest of the wall's places lies below the defect deep in the domain that it prefers. It's about zero or negative for a defect that repels the wall. The highest climb is the largest rise from any place to a later one as the wall passes, where steps beyond those calculated are taken to have the clean barrier.", "binding_energy_eV": {"r²SCAN+rVV10": 0.098, "r²SCAN": 0.092, "PBEsol": 0.104, "LDA": 0.11, "HSE06": 0.101}, "energy_deep_in_B_less_that_deep_in_A_eV": {"r²SCAN+rVV10": 0.0, "r²SCAN": 0.0, "PBEsol": 0.0, "LDA": 0.0, "HSE06": 0.0}, "clean_wall's_barrier_eV": {"r²SCAN+rVV10": 2.042, "r²SCAN": 2.048, "PBEsol": 1.873, "LDA": 1.946, "HSE06": 2.017}, "highest_climb_to_pass_the_defect_upwards_and_downwards_eV": {"r²SCAN+rVV10": [2.157, 2.149], "r²SCAN": [2.164, 2.15], "PBEsol": [1.997, 1.981], "LDA": [2.062, 2.059], "HSE06": [2.141, 2.124]}, "agreement": "The methods agree on the sign of the defect's binding energy to the wall, and span 16% of the largest value. The methods agree on the sign of the highest climb to pass the defect, in the harder direction, less the clean wall's barrier, and span 8% of the largest value.", "as_the_wall_passes": {"states": ["defect deep in A", "wall 3.1 Å below the pair's middle", "top of band 1", "wall 1.6 Å below the pair's middle", "top of band 2", "wall 0.0 Å below the pair's middle", "top of band 3", "wall 1.6 Å above the pair's middle", "top of band 4", "wall 3.1 Å above the pair's middle", "top of band 5", "wall 4.7 Å above the pair's middle", "defect deep in B"], "energies_eV": {"r²SCAN+rVV10": [0.0, 0.006, 2.051, -0.062, 1.85, -0.098, 1.794, 0.014, 2.059, 0.052, 2.038, -0.018, 0.0], "r²SCAN": [0.0, 0.006, 2.058, -0.063, 1.861, -0.092, 1.812, 0.02, 2.072, 0.052, 2.042, -0.019, 0.0], "PBEsol": [0.0, 0.006, 1.876, -0.065, 1.679, -0.104, 1.639, 0.003, 1.893, 0.05, 1.872, -0.015, 0.0], "LDA": [0.0, 0.006, 1.949, -0.065, 1.744, -0.11, 1.693, 0.0, 1.953, 0.05, 1.945, -0.015, 0.0], "HSE06": [0.0, 0.005, 2.023, -0.07, 1.823, -0.101, 1.78, 0.015, 2.04, 0.051, 2.011, -0.018, 0.0]}}, "in_r²SCAN+rVV10": {"clean_wall_energy_mJ_per_m2": 299, "single_domain": {"lattice_Å": {"a": 3.104, "c": 4.973}, "change_of_polarisation_as_the_wall_passes_by_Berry_phases_µC_per_cm2": 269.7}, "deep_in_A": {"Mg in place of Al": {"distances_to_the_nearest_counter_ions_Å": [1.99, 2.0, 2.03, 2.08, 3.03], "Bader_charge": 1.7}, "O in place of N": {"distances_to_the_nearest_counter_ions_Å": [1.88, 1.89, 1.91, 2.08, 3.18], "Bader_charge": -1.78}, "from_the_first_part_to_the_second_Å": [-0.64, -0.99, -1.71], "furthest_move_of_a_host_atom": "N, by 0.13 Å"}, "deep_in_B": {"Mg in place of Al": {"distances_to_the_nearest_counter_ions_Å": [1.99, 2.0, 2.03, 2.08, 3.03], "Bader_charge": 1.7}, "O in place of N": {"distances_to_the_nearest_counter_ions_Å": [1.88, 1.89, 1.91, 2.08, 3.18], "Bader_charge": -1.79}, "from_the_first_part_to_the_second_Å": [0.64, -0.98, -1.71], "furthest_move_of_a_host_atom": "N, by 0.13 Å"}, "at_the_lowest_of_the_wall's_places": {"Mg in place of Al": {"distances_to_the_nearest_counter_ions_Å": [1.96, 1.98, 2.06, 2.06, 2.98], "Bader_charge": 1.7}, "O in place of N": {"distances_to_the_nearest_counter_ions_Å": [1.85, 1.86, 1.94, 2.06, 3.14], "Bader_charge": -1.79}, "from_the_first_part_to_the_second_Å": [0.02, -1.0, -1.8], "furthest_move_of_a_host_atom": "N, by 0.14 Å"}}, "from_the_last_filled_level_to_the_first_empty_one_on_the_k-mesh_deep_in_A_deep_in_B_and_at_the_lowest_place_eV": {"r²SCAN+rVV10": [5.3, 5.3, 5.22], "HSE06": [6.06, 6.06, 6.0], "with_the_walls_and_no_defect": {"r²SCAN+rVV10": 5.43, "HSE06": 6.19}}, "structure_in_r²SCAN+rVV10": {"about": "The atoms within 3.9 Å of the first-named part of the defect at the lowest of the wall's places, in Å from it.", "atoms": ["Mg 0.000 0.000 0.000", "N -0.542 1.884 -0.030", "N -0.564 -0.993 1.618", "O 0.024 -1.004 -1.801", "N 2.060 -0.042 -0.071", "Al 1.961 -0.933 -1.655", "N -2.978 -0.012 -0.025", "Al -2.417 1.776 -0.015", "Al -2.412 -0.929 1.531", "Al 0.063 -0.035 3.071", "Al 0.071 2.681 1.500", "Al 2.544 1.738 -0.026", "Al 2.558 -0.922 1.491", "Al 0.074 -2.711 1.539", "Al -0.624 2.716 -1.654", "Al -0.593 -2.740 -1.684", "Al -0.618 -0.010 -3.240", "N -0.516 1.770 3.060", "N -0.489 -3.594 -0.034", "N -0.024 1.755 -3.177", "N 1.969 -0.026 3.054", "N 1.969 2.665 1.504", "Al -3.117 -0.933 -1.652", "N 1.969 -2.715 1.513"]}, "run_times": ["r²SCAN+rVV10 relaxation of the unit cell in our DFT code, with starts or steps proposed by the learned potential PET-MAD, and its Berry phases (4 atoms): 26 s on 8 vCPUs (AMD EPYC).", "r²SCAN+rVV10 relaxations and elastic bands of a clean wall in our DFT code, with starts or steps proposed by the learned potential PET-MAD (60 atoms): 322 s on 8 vCPUs (AMD EPYC).", "r²SCAN+rVV10 single points in our DFT code, with a search for lower electronic states (60 atoms): 61 s on 8 vCPUs (AMD EPYC).", "r²SCAN+rVV10 relaxations and elastic bands of the clean wall in the defect's cell, in our DFT code, with starts or steps proposed by the learned potential PET-MAD (240 atoms): 3,493 s on 16 vCPUs (AMD EPYC).", "r²SCAN+rVV10 relaxations of the defect with the wall at one place, in our DFT code, with starts or steps proposed by the learned potential PET-MAD, 8 runs (240 atoms): 135 to 302 s each on 16 vCPUs (AMD EPYC, AMD EPYC 9755, AMD EPYC 9R45, Intel Xeon).", "r²SCAN+rVV10 relaxations in our DFT code, where the defect's forms at the wall's places differed, from each other's: 6 s on 16 vCPUs (AMD EPYC 9755).", "r²SCAN+rVV10 elastic bands of one step of the wall, in our DFT code, with starts or steps proposed by the learned potential PET-MAD, 5 runs (240 atoms): 1,021 to 3,778 s each on 16 vCPUs (AMD EPYC, Intel Xeon).", "r²SCAN+rVV10 single points in our DFT code, with a search for lower electronic states, 2 runs (240 atoms): 378 to 570 s each on 16 vCPUs (AMD EPYC).", "r²SCAN relaxation of the unit cell in our DFT code, with starts or steps proposed by the learned potential PET-MAD, and its Berry phases (4 atoms): 22 s on 8 vCPUs (AMD EPYC).", "r²SCAN single points in our DFT code, with a search for lower electronic states, 2 runs (240 atoms): 807 to 898 s each on 16 vCPUs (Intel Xeon).", "PBEsol relaxation of the unit cell in our DFT code, with starts or steps proposed by the learned potential PET-MAD, and its Berry phases (4 atoms): 20 s on 8 vCPUs (AMD EPYC).", "PBEsol single points in our DFT code, with a search for lower electronic states, 2 runs (240 atoms): 165 to 539 s each on 16 vCPUs (AMD EPYC, Intel Xeon).", "LDA relaxation of the unit cell in our DFT code, with starts or steps proposed by the learned potential PET-MAD, and its Berry phases (4 atoms): 17 s on 8 vCPUs (AMD EPYC).", "LDA single points in our DFT code, with a search for lower electronic states, 2 runs (240 atoms): 189 to 348 s each on 16 vCPUs (AMD EPYC).", "HSE06 relaxation of the unit cell in our DFT code, with starts or steps proposed by the learned potential PET-MAD (4 atoms): 19 s on 8 vCPUs (AMD EPYC).", "HSE06 single points in our DFT code, with a search for lower electronic states (240 atoms): 85 s on one H200.", "HSE06 single points in our DFT code, with a search for lower electronic states (240 atoms): 197 s on one H100."]}